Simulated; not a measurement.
{"property": "binding energies and charge levels of a defect pair", "host": "cubic BN", "formula": "BN", "space_group": "F-43m", "defect": "O on a site of N next to an interstitial H", "symbol": "O_N–H_i", "method": "The defects' values and the gaps are calculated by DFT, and not measured. The main ones are the hybrid HSE06's, with PBE0's and r²SCAN's beside them where those were obtained. The program is the DFT code, a plane-wave PAW code, at 420 eV, with one mean-value k-point in each supercell. In every functional the cell is held at r²SCAN's lattice, and the host's sites and the distances between them are r²SCAN's. At each charge r²SCAN relaxed many starts in the small cell (sites, bonds made or broken, spins and random moves), and the best of those in the main cell. HSE06 then relaxed the best few at the charges that might be stable, with further starts where a carrier might settle on one atom. PBE0, whose gap is wider, relaxed HSE06's lowest states again. Charged cells have Kumagai and Oba's correction (Phys. Rev. B 89, 195205), by our own code, with the static permittivity. Band edges are the perfect crystal's in the same functional, a hybrid's from a coarse mesh plus r²SCAN's change to a fine one, and they aren't shifted to the measured gap. As a check of the size, r²SCAN's lowest structures were relaxed again in the large cell. There is no spin–orbit coupling, dispersion term or vibrational energy. Each run's spin is collinear and fixed. Open shells with no net spin were tried only on dangling bonds in a covalent crystal, or where some moments had turned over by themselves. Holes on separate anions were mostly tried only with parallel spins, so their net spin is undecided.", "known_error": "Against 60 measured levels of pairs, most of them in Si and none a deep one in an oxide, this method's HSE06 missed by 0.09 eV on average and by at most 0.42, so close levels or spins may be in the wrong order, and 14 of the 60 came out metastable or at or beyond a band's edge. Against 18 measured binding energies HSE06 missed by 0.21 eV on average and by at most 0.74, nearly always binding too strongly. Other functionals' values weren't checked against measurements. Levels in wide-gap oxides and nitrides are probably less sure, since they move with the share of exact exchange. The large cell moved about 95% of r²SCAN's levels and bindings by 0.09 eV or less, though it tends to move a layered host's further. Searching 61 defects again, with three times the random moves, found a lower state in HSE06 for 5 of them, by 0.2 to 0.5 eV, and at 7 of 183 stable charges.", "definitions": "The two parts are nearest neighbours of their kinds of site, and an interstitial lies beside its partner or on an atom beside it. A binding energy is the separate parts' energy less the pair's, so it's positive where they attract. At a fixed charge the parts share it in the cheapest way that their counted states allow, which may leave a hole (h⁺) or an electron (e⁻) to the crystal. At a given Fermi level each has its own stable charge, and electrons come and go at that level. A neutral defect is the lowest of its neutral state and its charged ones with their carriers given to the crystal, at the band's edge or self-trapped. Each charge has the lowest sites, shape and spin that were found for it, so a level may join states on unlike sites. Levels are thermodynamic. Stable charges, structures and unlabelled values are HSE06's. A level at or just beyond an edge is of a localised state, and may lie inside the real gap, above all where HSE06's is too narrow. Another functional's values are for the same charges, from its own valence band, and may lie outside its own gap. They're left out where no such state was obtained in it, or its lowest isn't counted. A state isn't counted if a carrier has over 30% of its weight spread on the far half of the atoms, so shallow, hydrogen-like levels are missing, and such a donor or acceptor shows as charged across the gap. Nor is one in which the host breaks down at an extreme charge, by joining its anions with more holes than the parts bring or by further atoms leaving their sites, though most that have a milder charge's shape do count, as do most pairs with v_O at +2. Such states weren't searched in full. A state's energy is its cell's less the perfect cell's, with its electrons exchanged at the valence band's top and no reservoir for its atoms. Its nearest atoms are in Å from its middle. An atom's moment is the spin in its share of the cell, which can be a neighbour's dangling bond's. A small v is a vacancy.", "notes_with_values_in_HSE06_unless_they_name_another_method": [], "band_gap_eV": {"HSE06": 5.79, "PBE0": 6.56, "r2SCAN": 5.0}, "binding_energies": {"at_fixed_charge": [{"reaction": "O_N(+1) + H_i(+1) → O_N–H_i(+2)", "binding_eV": {"HSE06": -0.64, "PBE0": -0.64, "r2SCAN": -0.63, "r2SCAN_in_the_large_cell": -0.64}}, {"reaction": "O_N(+1) + H_i(-1) → O_N–H_i(0)", "binding_eV": {"HSE06": 2.31, "PBE0": 2.31, "r2SCAN": 2.2, "r2SCAN_in_the_large_cell": 2.21}}], "by_fermi_level_in_HSE06": [{"fermi_level": "the valence band's top", "reaction": "O_N(+1) + H_i(+1) → O_N–H_i(+2)", "binding_eV": {"HSE06": -0.64}}, {"fermi_level": "mid-gap", "reaction": "O_N(+1) + H_i(+1) + 2 e⁻ → O_N–H_i(0)", "binding_eV": {"HSE06": 0.21}}, {"fermi_level": "the conduction band's bottom", "reaction": "O_N(-1) + H_i(-1) → O_N–H_i(0) + 2 e⁻", "binding_eV": {"HSE06": 1.54}}], "between_neutral_defects_in_HSE06": {"binding_eV": {"HSE06": 3.77}, "with_their_carriers_in_the_crystal": []}}, "stable_charges_in_HSE06": [2, 0], "charge_transition_levels": [{"transition": "(+2/0)", "above_valence_band_eV": {"HSE06": 2.47, "PBE0": 2.85, "r2SCAN": 1.92, "r2SCAN_in_the_large_cell": 1.92}, "below_conduction_band_in_HSE06_eV": 3.33}], "levels_of_metastable_charges_between": [{"transition": "(+2/+1)", "above_valence_band_eV": {"HSE06": 2.75, "r2SCAN": 2.14}, "below_conduction_band_in_HSE06_eV": 3.05}, {"transition": "(+1/0)", "above_valence_band_eV": {"HSE06": 2.19, "r2SCAN": 1.71}, "below_conduction_band_in_HSE06_eV": 3.6}], "parts_alone": {"O_N": {"stable_charges_in_HSE06": [1, -1], "charge_transition_levels": [{"transition": "(+1/-1)", "above_valence_band_eV": {"HSE06": 5.41, "PBE0": 5.8, "r2SCAN": 4.83, "r2SCAN_in_the_large_cell": 4.83}, "below_conduction_band_in_HSE06_eV": 0.38}], "levels_of_metastable_charges_between": [{"transition": "(+1/0)", "above_valence_band_eV": {"HSE06": 5.42, "PBE0": 5.82, "r2SCAN": 4.78, "r2SCAN_in_the_large_cell": 4.78}, "below_conduction_band_in_HSE06_eV": 0.37}, {"transition": "(0/-1)", "above_valence_band_eV": {"HSE06": 5.4, "PBE0": 5.77, "r2SCAN": 4.87, "r2SCAN_in_the_large_cell": 4.88}, "below_conduction_band_in_HSE06_eV": 0.39}]}, "H_i": {"stable_charges_in_HSE06": [1, 0, -1], "charge_transition_levels": [{"transition": "(+1/0)", "above_valence_band_eV": {"HSE06": 3.92, "PBE0": 4.31, "r2SCAN": 3.25, "r2SCAN_in_the_large_cell": 3.24}, "below_conduction_band_in_HSE06_eV": 1.87}, {"transition": "(0/-1)", "above_valence_band_eV": {"HSE06": 3.96, "PBE0": 4.35, "r2SCAN": 3.43, "r2SCAN_in_the_large_cell": 3.45}, "below_conduction_band_in_HSE06_eV": 1.83}]}}, "states": [{"method": "HSE06", "charge": 2, "stable_for_fermi_levels_eV": [0.0, 2.47], "net_spin_μB": 0, "structure": "One O lies on a 4-fold site of N, with 4 B at 1.63 to 1.67 Å. One H lies between the sites, with 1 N at 1.00 Å. Those two atoms are 2.28 Å apart. Of the host's other atoms, these have drawn apart: N–B from 1.56 to 2.25 Å.", "energy_eV": {"HSE06": -197.715}, "of_which_Kumagai_Oba_correction_eV": 1.028, "nearest_atoms": ["O 0.61 -0.29 0.92", "H -0.61 0.29 -0.92", "N -1.29 -0.41 -0.72", "B -0.03 0.85 -2.08", "B -0.33 -1.31 0.05", "B -0.33 0.66 1.88", "B 1.59 0.65 -0.04", "B 1.58 -1.25 1.88", "N 0.65 1.53 -0.91", "B -2.16 0.60 0.10"], "next_state_found": {"method": "HSE06", "higher_by_eV": {"HSE06": 0.55}, "net_spin_μB": 0, "structure": "One O lies on a 4-fold site of N, with 1 H at 0.99 Å and 3 B at 1.62 to 1.75 Å. One H lies between the sites, with 1 O at 0.99 Å, 1 B at 1.54 Å and 1 N at 1.67 Å. Those two atoms are 0.99 Å apart."}}, {"method": "HSE06", "charge": 1, "stable_for_fermi_levels_eV": null, "net_spin_μB": 1, "structure": "One O lies 0.39 Å from a 4-fold site of N, with 1 H at 1.14 Å and 3 B at 1.58 Å. One H lies between the sites, with 1 O at 1.14 Å and 1 B at 1.22 Å. Those two atoms are 1.14 Å apart. Its largest moments, in μB, are 0.29 on H, 0.26 on B and 0.23 on O.", "energy_eV": {"HSE06": -194.967}, "of_which_Kumagai_Oba_correction_eV": 0.273}, {"method": "HSE06", "charge": 0, "stable_for_fermi_levels_eV": [2.47, 5.79], "net_spin_μB": 0, "structure": "One O lies on a 4-fold site of N, with 3 B at 1.54 Å. One H lies between the sites, with 1 B at 1.11 Å. Those two atoms are 3.36 Å apart.", "energy_eV": {"HSE06": -192.778}, "of_which_Kumagai_Oba_correction_eV": 0, "nearest_atoms": ["O -0.97 0.97 -0.97", "H 0.97 -0.97 0.97", "B 0.33 -0.33 0.33", "B -1.80 -0.02 -1.80", "B -1.80 1.80 0.02", "B 0.02 1.80 -1.80", "B 0.02 -1.86 1.86", "B 1.86 -1.86 0.02", "B 1.86 -0.02 1.86", "N 2.79 -0.94 0.94", "N 0.94 -2.79 0.94", "N 0.94 -0.94 2.79", "N 0.96 -0.96 -0.93", "N 0.96 0.93 0.96", "N -0.93 -0.96 0.96"]}, {"method": "HSE06", "charge": -1, "stable_for_fermi_levels_eV": null, "net_spin_μB": 1, "structure": "One O lies 0.57 Å from a 4-fold site of N, with 2 B at 1.36 Å and 1 H at 1.60 Å. One H lies between the sites, with 1 B at 1.12 Å. Those two atoms are 1.60 Å apart. Its largest moments, in μB, are 0.42 on B.", "energy_eV": {"HSE06": -186.214}, "of_which_Kumagai_Oba_correction_eV": 0.233}, {"method": "HSE06", "charge": -2, "stable_for_fermi_levels_eV": null, "net_spin_μB": 0, "structure": "One O lies 0.57 Å from a 4-fold site of N, with 2 B at 1.36 Å and 1 H at 1.56 Å. One H lies between the sites, with 1 B at 1.11 Å. Those two atoms are 1.56 Å apart. Of the host's other atoms, these have drawn together: B–B from 2.55 to 1.64 Å. Of the host's other atoms, these have drawn apart: B–N from 1.56 to 2.23 Å.", "energy_eV": {"HSE06": -180.377}, "of_which_Kumagai_Oba_correction_eV": 0.965}], "search": {"charges_tried": [-2, -1, 0, 1, 2, 3, 4], "r2SCAN_relaxations_in_the_small_cell": 340, "r2SCAN_relaxations_in_the_main_cell": 35, "HSE06_relaxations": 12}, "host_crystal": {"lattice": "relaxed in r²SCAN", "primitive_cell_Å": ["1.8048 -1.8048 0.0000", "-1.8048 0.0000 -1.8048", "1.8048 1.8048 0.0000"], "atoms_Å": ["B 0.0000 0.0000 0.0000", "N 0.9024 -0.9024 -0.9024"], "static_permittivity_in_r2SCAN_xx_yy_zz": [6.9, 6.9, 6.9], "supercells": {"small": {"atoms": 96, "nearest_image_Å": 8.8}, "main": {"atoms": 216, "nearest_image_Å": 10.8, "matrix": [[-3, 0, 3], [-3, 0, -3], [-3, -6, -3]], "k_point": [0.23, -0.23, -0.25]}, "large": {"atoms": 512, "nearest_image_Å": 14.4}}}, "run_times": ["search of many r²SCAN relaxations, four at a time, in the small cell, 11 runs (96 to 97 atoms): 335 to 799 s each on 16 vCPUs (AMD EPYC).", "r²SCAN relaxation, in the main cell, 36 runs: 24 to 130 s each on 8 vCPUs (AMD EPYC, Intel Xeon).", "HSE06 band edges, in the primitive cell (2 atoms): 5 s on 32 vCPUs (AMD EPYC).", "r²SCAN band edges, in the primitive cell, 2 runs (2 atoms): 6 to 28 s each on 32 vCPUs (AMD EPYC).", "HSE06 relaxation, in the main cell, 13 runs: 4 to 12 s each on one H100.", "r²SCAN relaxation, in the large cell, 3 runs: 4 to 6 s each on one H100.", "PBE0 relaxation, in the main cell, 3 runs: 4 to 5 s each on one H100.", "PBE0 band edges, in the primitive cell (2 atoms): 5 s on 32 vCPUs (AMD EPYC)."]}